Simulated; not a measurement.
{"formula": "Sr3BiTe4", "space_group": "I4/mmm", "property": "orbital make-up of the electronic states", "method": {"name": "r²SCAN+rVV10, with Löwdin's projections of the states", "program": "our DFT code", "known_error": "In our tests on 61 crystals, our DFT code and VASP agreed within 0.05 eV on a centre and 1 point on a share nine times in ten, but another choice of orbitals often changes a share by 10 to 60% of itself, and typically moves a centre by 0.1 eV, or by 0.3 for an early metal's d and 0.7 for a metal's p."}, "notes": ["Our DFT code projects the states on free atoms' orbitals, made orthogonal by Löwdin's method, and our own script averages over energy, so counts and shares are approximate.", "A shell's centre is the mean energy of the middle 80% of its filled states, over all its element's atoms, and its marks are the means around their 10% and 90% points. Its count includes its share of the bonds, so a formally empty shell has one too.", "Energies are from the Fermi level, and states are counted down to −17 eV. A shell may have gaps between its marks, so its centre is a mean and needn't be a level. Weight in a distant band can pull a mark far out, and the centre too.", "Densities of states are of both spins, and are converged to about 5%, except beside narrow peaks and in dips. Those at the Fermi level are averaged over about 0.1 eV, so beside a steep edge they take in its tail.", "The rest of the states lies in shells that aren't named, such as most elements' outer s, or in no orbital, as between the atoms. Most metals' empty p shells aren't projected on, so their neighbours' counts and shares take in part of that weight.", "The empty d shell of Sr is projected on for the shares, and not for the counts.", "The d shell of Sr is wide enough to take in part of the neighbours' states, so its weight at the Fermi level can be too high.", "These states are calculated without spin–orbit coupling, which would split Bi 6p and Te 5p."], "structure": {"cell": {"a": 6.652, "c": 13.127}, "sites": [["Sr", "2a", 0, 0, 0], ["Sr", "4d", 0, 0.5, 0.25], ["Bi", "2b", 0, 0, 0.5], ["Te", "4c", 0, 0.5, 0], ["Te", "4e", 0, 0, 0.2565]], "relaxed_in": "r²SCAN+rVV10", "starting_structure": "a calculated one from the Alexandria database"}, "values": {"filled_shells": {"Bi 6s": {"electrons_per_atom": 2.0, "centre_eV": -11.51, "lower_mark_eV": -12.9, "upper_mark_eV": -7.1}, "Bi 6p": {"electrons_per_atom": 2.9, "centre_eV": null, "lower_mark_eV": null, "upper_mark_eV": -0.3}, "Te 5s": {"electrons_per_atom": 1.8, "centre_eV": -11.64, "lower_mark_eV": -12.4, "upper_mark_eV": -10.5}, "Te 5p": {"electrons_per_atom": 5.1, "centre_eV": -3.18, "lower_mark_eV": -4.5, "upper_mark_eV": -2.4}}, "states_at_the_fermi_level_per_eV_per_atom": 0.1, "mean_states_per_eV_per_atom_in_ranges_from_the_fermi_level": {"−1.5 to 0 eV": 0.083, "−0.3 to 0 eV": 0.14, "0 to 0.3 eV": 0.12, "0 to 1.5 eV": 0.4}, "shares_at_the_fermi_level_percent": {"Bi 6p": 67, "Te 5p": 22, "Te 5s": 4, "Sr 4d": 2, "Bi 6s": 1, "the rest": 4}, "states_at_the_fermi_level_per_eV_per_atom_of_its_element": {"Sr 4d": 0.005, "Bi 6s": 0.008, "Bi 6p": 0.54, "Te 5s": 0.008, "Te 5p": 0.044}}, "ground_state": {"method": "r²SCAN+rVV10", "program": "our DFT code", "energy_above_hull_meV_per_atom": 78, "magnetic_order": "none"}, "notes_on_the_results": {"notes": ["Part of Bi 6p lies far down, among the s bands, which pull its lower mark down to −7.5 eV, and can pull its centre too, which comes out at −3.38 eV, so neither is given as a value.", "Within 1.5 eV of the Fermi level the density of states, per eV and atom and averaged over about 0.1 eV, is highest (1.01) at +0.90 eV. It stays above half of that from +0.73 to +1.18 eV. Unaveraged, it is under 0.002, as in a gap or a very light band, from about −1.93 to −0.78 eV."]}, "run_times": {"this_property": ["Our DFT code, r²SCAN+rVV10 single point with density of states, 2 runs (8 atoms, 6×6×6 k-mesh, 11×11×11 k-mesh for the density of states): 20 to 25 s each on 16 vCPUs.", "Of these, the runs added for the analysis of the shells (methods run: r²SCAN+rVV10) used 5.3 vCPU-minutes.", "Of these, the runs added for the analysis of the Fermi level (methods run: r²SCAN+rVV10) used 6.7 vCPU-minutes.", "A calculation may also rest on runs that weren't added for it."]}}